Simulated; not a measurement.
{"formula": "PNF2", "space_group": "Cmc2_1", "property": "large polarons", "method": {"name": "r²SCAN+rVV10, by Fröhlich's model and Feynman's solution of it, from the band masses, the Born charges and the vibrations at Γ, with the response to a field in r²SCAN", "program": "dft", "known_error": "In our tests on six simple semiconductors and halides, the electrons' coupling lay within 20% of the value that follows from measurements in five (listed by Devreese, arXiv:cond-mat/0004497) and was half of it in CuCl (whose measured phonon we took from memory), and holes, edges of d or f bands and compounds of Pb, Bi or Po weren't tested."}, "notes": ["Masses are in electron masses, at the polar phonons' energy from each band edge, and α is the Fröhlich coupling. The model leaves out short-range forces, which can trap a carrier whatever its α.", "Here k is in the reciprocal vectors of the cell that is given.", "The remaining notes are on the crystal's structure and ground state.", "The gap of a halide in r²SCAN+rVV10 is typically 25 to 35% too narrow, by our tests."], "values": {"electron_frohlich_coupling": 1.32, "electron_polaron_binding_meV": 140, "electron_polaron_mass_m_e": 0.74, "hole_frohlich_coupling": null, "hole_polaron_binding_meV": null, "hole_polaron_mass_m_e": null, "mean_longitudinal_polar_phonon_meV": 104}, "structure": {"cell": {"a": 8.373, "b": 5.143, "c": 4.907}, "sites": [["P", "4a", 0, 0.144, 0], ["N", "4a", 0, 0.0999, 0.3135], ["F", "8b", 0.1399, 0.3279, 0.9304]], "relaxed_in": "r²SCAN+rVV10", "starting_structure": "a calculated one from the Materials Project"}, "ground_state": {"method": "r²SCAN+rVV10", "program": "dft", "energy_above_hull_meV_per_atom": 0, "magnetic_order": "none"}, "notes_on_the_results": {"notes": ["ε∞ is 2.29 and ε₀ is 3.53, and 1/ε∞ − 1/ε₀, as a mean over directions, is 0.147. The longitudinal polar modes that screen most lie between 49 and 180 meV. One mean stands for them only roughly.", "Electrons, at Γ: the conductivity mass is 0.58, and α uses ⟨√m⟩² = 0.57. Summed over the polar modes, α is 1.32, and with a mean phonon of 104 meV the length √(ħ/2mω) is 8.0 Å. The polaron is bound by 140 meV, and its mass is 0.74.", "Holes, at Γ: the conductivity mass is 2.7, and α uses ⟨√m⟩² = 4.4. Summed over the polar modes, α is 3.43, and with a mean phonon of 103 meV the length √(ħ/2mω) is 2.9 Å. The polaron is bound by 371 meV, and its mass is 12. With the band's anisotropy, the coupling adds to the polaron's mass, to first order, as α = 5.89 would in a round band. By direction and band, the masses run from about 0.94 to 260 or more, so one mass stands for them only roughly. The polaron's binding and mass are unsure, and α is rough, since the length is too short for a model that treats the crystal as a continuum. Many carriers would lie further from the edge than the band was followed, so the conductivity mass and the polaron's mass are rough. None of these numbers for the holes counts as a value, since in r²SCAN+rVV10 another valley at a point near k = (0, 0.63, 0), or a flat stretch of the band, lies within 0.05 eV of their edge, and the model leaves that out. By another interpolation of the bands, summed over the whole zone with any other valleys, the conductivity mass is about 3.0 instead.", "Each band within 0.12 eV of an edge is calculated out to 0.4 Å⁻¹ from it, and interpolated smoothly between the calculated directions. The conductivity mass is from the carriers' mean squared speed in those bands, by Boltzmann's weights. Their kT is set to two fifths of the phonons' energy, so that a parabolic band's current would be carried at that energy.", "For the coupling and the range of masses, a band is taken as a parabola in each direction, which understates α and the polaron's mass where it flattens further out. Where it doesn't reach the phonons' energy, the parabola is fitted where it comes nearest to that, and is rough. In the coupling, a split-off band counts by its Boltzmann factor at 300 K, or is left out if it's over 0.04 eV away and flat in some direction. A polaron's mass is the conductivity mass times the factor that Feynman's whole solution gives for the ellipsoid that best fits its band."]}, "run_times": {"this_property": ["r²SCAN+rVV10 finite-difference Γ-point phonons with their ground state (8 atoms, 96 k-points): 1.9 min on 16 vCPUs (AMD EPYC).", "r²SCAN DFPT permittivity and Born charges with their ground state (8 atoms, 96 k-points): 35 s on 4 vCPUs (AMD EPYC).", "r²SCAN+rVV10 single point with band energies, 5 runs (8 atoms, 96 k-points): from 6 s to 18 s (both of those: bands at 11 k-points) on 4 vCPUs, summing to 48 s.", "Together these used 36 vCPU-minutes."]}}